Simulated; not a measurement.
{"formula": "Ni2MnS4", "space_group": "Imma", "property": "relaxed structure and formation energy", "method": {"name": "r²SCAN", "program": "dft", "known_error": "On magnetic metals in our tests, it missed measured formation enthalpies by 0.08 eV per atom and volumes by 2% on average. Its competing phases and elements may have used any of our builds. Put on one zero, their energies agreed within 0.13 meV per atom in nine of ten, but about one magnetic run in fifty ended in another state."}, "notes": ["A learned potential took the relaxation's first steps, and DFT finished it. No distortion of lower symmetry was looked for, except any that an order of spins or orbitals brings, so the crystal may be unstable against one.", "The hull is built from a list of measured and predicted phases of these elements, in the same method. Most of those were relaxed by a learned potential and then loosely by DFT, which in a few left the potential's cell as it was.", "In our tests the cohesive energies of 22 transition metals missed by 0.4 eV per atom on average, and a compound carries its elements' errors in proportion.", "The states at the Fermi level are averaged over about 0.1 eV.", "A label such as Ni1 counts that element's sites, in the structure's order.", "Without a U, r²SCAN can turn an insulating sulfide or selenide with moments into a metal, as r²SCAN did GaV₄S₈ in our tests, though most such metals had no gap in HSE06 either.", "r²SCAN can give a metal moments that are too large, or that the real one lacks, and can choose the wrong order."], "structure": {"cell": {"a": 6.762, "b": 6.843, "c": 9.62}, "sites": [["Ni", "4a", 0, 0, 0], ["Ni", "4e", 0, 0.25, 0.6251], ["Mn", "4c", 0.25, 0.25, 0.25], ["S", "8h", 0, 0.0092, 0.2423], ["S", "8i", 0.2339, 0.25, 0.0038]], "relaxed_in": "r²SCAN", "before_relaxation": {"source": "a calculated one from the Alexandria database", "space_group": "Imma", "cell": {"a": 6.631, "b": 6.834, "c": 9.509}, "sites": [["Ni", "4a", 0, 0, 0], ["Ni", "4e", 0, 0.25, 0.6266], ["Mn", "4c", 0.25, 0.25, 0.25], ["S", "8h", 0, 0.0126, 0.2422], ["S", "8i", 0.2349, 0.25, 0.0072]]}}, "values": {"formation_energy_eV_per_atom": -0.638, "energy_above_hull_meV_per_atom": 16, "cohesive_energy_eV_per_atom": 4.12, "band_gap_eV": 0.0, "states_at_fermi_level_per_eV_per_atom": 0.38, "unenhanced_sommerfeld_coefficient_mJ_per_K2_per_mol_of_atoms": 0.9, "density_g_per_cm3": 4.48, "volume_Å3_per_atom": 15.9, "magnetic_order": "ferrimagnetic", "kind_of_order_is_decided_in_this_method": true, "net_moment_μB_per_formula_unit": 3.01, "dimensions_of_bonding": 3, "is_polar": false, "nearest_neighbours_Å": {"Ni–S": 2.18, "Mn–S": 2.36}, "neighbours": {"Ni1": "6 S at 2.33 Å [NiS₆ octahedron, angles 85 to 95°]", "Ni2": "4 S (2 at 2.18 and 2 at 2.19 Å) [NiS₄ tetrahedron]", "Mn": "6 S (4 at 2.36 and 2 at 2.37 Å) [MnS₆ octahedron, angles 86 to 94°]", "S1": "2 Ni at 2.18 and 2.33 Å and 2 Mn at 2.36 Å", "S2": "3 Ni (1 at 2.19 and 2 at 2.33 Å) and 1 Mn at 2.37 Å"}, "shortest_distances_of_other_pairs_Å": {"Mn–Mn": 3.38, "Ni–Mn": 3.4, "Ni–Ni": 3.42}, "lowest_mixture_of_other_formulas": [{"formula": "Ni3S4", "space_group": "Fd-3m", "share_of_atoms": 0.5, "formation_energy_eV_per_atom": -0.484, "structure_is_from": "the Materials Project"}, {"formula": "MnS", "space_group": "F-43m", "share_of_atoms": 0.286, "formation_energy_eV_per_atom": -1.12, "structure_is_from": "the Materials Project"}, {"formula": "NiS2", "space_group": "Pa-3", "share_of_atoms": 0.214, "formation_energy_eV_per_atom": -0.429, "structure_is_from": "the Materials Project"}], "energy_above_that_mixture_meV_per_atom": 16}, "notes_on_the_results": {"notes": ["Through its 6 S, Ni1 shares edges with 2 Ni and 4 Mn, and corners with 6 Ni (Ni–S–Ni 123 to 124°). Through its 4 S, Ni2 shares corners with 6 Ni (Ni–S–Ni 123 to 124°) and 6 Mn. Through its 6 S, Mn shares edges with 4 Ni and 2 Mn, and corners with 6 Ni.", "The formation energy is relative to ferromagnetic fcc Ni, antiferromagnetic δ-Mn (lower in r²SCAN than its usual form) and orthorhombic S₈.", "The MnS in the mixture lies 45 meV per atom below its usual form, which is in space group Fm-3m (COD 9008675).", "Learned potentials relaxed some other structures of this formula and put them higher, and DFT didn't calculate them. The nearest is in space group Fd-3m, and is estimated to lie about 70 meV per atom higher.", "The relaxed crystal is itself among the listed phases, one built by analogy with a form of Ni₂FeS₄."]}, "run_times": {"relaxation_and_ground_state": ["The learned potential PET-OMat, first guess at the structure, which DFT may not use (14 atoms): 12 s on 4 vCPUs (AMD EPYC).", "r²SCAN single point (14 atoms, 48 k-points, spin-polarised): 15 s on 4 vCPUs (AMD EPYC).", "r²SCAN single point, 28 runs (spin-polarised): from 10 s (14 atoms, 192 k-points, light settings) to 63 s (28 atoms, 96 k-points, light settings) on 16 vCPUs, summing to 15 min.", "r²SCAN relaxation, 4 runs (spin-polarised): from 13 s (14 atoms, 192 k-points, 5 steps) to 47 s (28 atoms, 96 k-points, 5 steps) on 16 vCPUs (AMD EPYC), summing to 1.8 min.", "r²SCAN single point (14 atoms, 192 k-points, spin-polarised, light settings): 27 s on 16 vCPUs (Intel Xeon).", "r²SCAN single point with band energies, 3 runs (14 atoms, 400 k-points, spin-polarised): from 20 s (bands at 16 k-points) to 40 s (bands at 176 k-points) on 16 vCPUs (AMD EPYC), summing to 84 s.", "Together these used 4.9 vCPU-hours."]}}